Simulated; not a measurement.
{"formula": "Ti6GaAs2", "space_group": "P-62m", "property": "relaxed structure and formation energy", "method": {"name": "r²SCAN", "program": "dft", "known_error": "On compounds other than oxides and halides in our tests, it missed measured formation enthalpies by 0.06 eV per atom and volumes by 1.6% on average. Its competing phases and elements may have used any of our builds. Put on one zero, their energies agreed within 0.13 meV per atom in nine of ten, but about one magnetic run in fifty ended in another state."}, "notes": ["A learned potential took the relaxation's first steps, and DFT finished it. No distortion of lower symmetry was looked for, except any that an order of spins or orbitals brings, so the crystal may be unstable against one.", "The hull is built from a list of measured and predicted phases of these elements, in the same method. Most of those were relaxed by a learned potential and then loosely by DFT, which in a few left the potential's cell as it was.", "In our tests the cohesive energies of 22 transition metals missed by 0.4 eV per atom on average, and a compound carries its elements' errors in proportion.", "The states at the Fermi level are averaged over about 0.1 eV.", "A label such as Ti1 counts that element's sites, in the structure's order.", "Our list of phases has no other structure of this formula, so none was compared."], "values": {"formation_energy_eV_per_atom": -0.776, "energy_above_hull_meV_per_atom": 4, "cohesive_energy_eV_per_atom": 4.85, "band_gap_eV": 0.0, "states_at_fermi_level_per_eV_per_atom": 0.35, "unenhanced_sommerfeld_coefficient_mJ_per_K2_per_mol_of_atoms": 0.83, "density_g_per_cm3": 5.79, "volume_Å3_per_atom": 16.15, "magnetic_order": "none", "dimensions_of_bonding": 3, "is_polar": false, "nearest_neighbours_Å": {"Ti–Ga": 2.5, "Ti–As": 2.59}, "neighbours": {"Ti1": "4 As at 2.74 Å, 1 Ga at 2.80 Å and 6 Ti (2 at 2.91 and 4 at 3.04 Å)", "Ti2": "2 Ga at 2.50 Å, 2 As at 2.59 Å and 8 Ti (2 at 2.91, 2 at 3.01 and 4 at 3.04 Å)", "Ga": "9 Ti (6 at 2.50 and 3 at 2.80 Å) [tricapped trigonal prism]", "As": "9 Ti (3 at 2.59 and 6 at 2.74 Å)"}, "shortest_distances_of_other_pairs_Å": {"Ga–Ga": 3.59}, "lowest_mixture_of_other_formulas": [{"formula": "Ti2As", "space_group": "Pnma", "share_of_atoms": 0.556, "formation_energy_eV_per_atom": -0.938, "structure_is_from": "OQMD"}, {"formula": "Ti5Ga3", "space_group": "I4/mcm", "share_of_atoms": 0.296, "formation_energy_eV_per_atom": -0.507, "structure_is_from": "the Materials Project"}, {"formula": "Ti3As", "space_group": "P4_2/n", "share_of_atoms": 0.148, "formation_energy_eV_per_atom": -0.739, "structure_is_from": "the Materials Project"}], "energy_above_that_mixture_meV_per_atom": 4}, "structure": {"cell": {"a": 6.837, "c": 3.59}, "sites": [["Ti", "3f", 0.4098, 0, 0], ["Ti", "3g", 0.7456, 0, 0.5], ["Ga", "1a", 0, 0, 0], ["As", "2d", "1/3", "2/3", 0.5]], "relaxed_in": "r²SCAN", "before_relaxation": {"source": "a calculated one from the Open Quantum Materials Database", "space_group": "P-62m", "cell": {"a": 6.872, "c": 3.572}, "sites": [["Ti", "3f", 0.4099, 0, 0], ["Ti", "3g", 0.744, 0, 0.5], ["Ga", "1a", 0, 0, 0], ["As", "2d", "1/3", "2/3", 0.5]]}}, "notes_on_the_results": {"notes": ["Through its 4 As, Ti1 shares edges with 8 Ti, and corners with 16 Ti (Ti–As–Ti 69 to 139°). Through its 2 As, Ti2 shares edges with 2 Ti, and corners with 12 Ti (Ti–As–Ti 69 to 139°). That count leaves out Ga.", "The formation energy is relative to ω-Ti (lower in r²SCAN than its usual form), α-Ga and black As (not its usual form).", "The relaxed crystal is itself among the listed phases, one from OQMD.", "No lower state came from starting with parallel or opposed spins."]}, "run_times": {"relaxation_and_ground_state": ["The learned potential PET-MAD, first guess at the structure, which DFT may not use (9 atoms): 12 s on 4 vCPUs (AMD EPYC).", "r²SCAN single point, 9 runs: from 11 s (9 atoms, 250 k-points, light settings) to 39 s (18 atoms, 5×5×5 k-mesh, spin-polarised, light settings) on 4 vCPUs (AMD EPYC), summing to 3.3 min.", "r²SCAN single point, 3 runs (18 atoms, 180 k-points, spin-polarised, light settings): 23 to 35 s each on 16 vCPUs (AMD EPYC), summing to 83 s.", "r²SCAN relaxation (9 atoms, 360 k-points, 6 steps): 31 s on 4 vCPUs (AMD EPYC).", "r²SCAN single point with band energies (9 atoms, 396 k-points, bands at 148 k-points): 13 s on 16 vCPUs (AMD EPYC).", "Together these used 42 vCPU-minutes."]}}